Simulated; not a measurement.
{"material": "amorphous SiO₂/largely crystalline HfO₂ with an oxide layer of 75% Ce and 25% Sr", "family": "dipole layers between amorphous silica and largely crystalline hafnia", "design": {"dopant": "Sr", "codopant": "Ce", "share": 75}, "added_cations_1e14_per_cm2": {"Ce": 5.44, "Sr": 1.81}, "method": "Learned potentials made this structure. NEP89 quenched the two films, and PET-MAD relaxed them, and then, with every mass set to 25 u, melted the middle of the stack at 5000 K, held it at 3200 K for 4.5 ps, cooled it to 1400 K in 9 ps and then to 100 K, and relaxed it. r²SCAN at 500 eV (PAW, Γ point, dipole correction) then relaxed it for up to 12 steps, towards 0.12 eV/Å. Atoms tagged 0 stayed where the potentials put them, and those tagged 2 moved as one body. The undoped stacks' and crystalline oxides' values were calculated beforehand in the DFT code, with the same PAW files. A threshold shift is the vacuum step of a blank, which is the same stack with a layer of HfO₂, less this stack's.", "check_against_measurements": "This method missed its check: for six elements, differences between mean shifts were 0.32 V off, where 0.25 was allowed and predicting no change gives 0.44. That supports a large change's direction, and not its size. The other quantities are unchecked. No measured shift was compared for Ce. Measured with Sr alone, in other stacks: the most negative of five caps of unknown dose (Kirsch et al., Applied Physics Letters, 2008), whose shifts were 0.25 to 0.6 V in size (Sivasubramani et al., VLSI Symposium 2007).", "limits": "There is no silicon channel, gate metal or fixed charge, and the layer was put at the interface by hand. The potentials have no explicit long-range electrostatics. PET-MAD's energies favour large dipoles more than r²SCAN's do, so it probably exaggerates differences between layers. The slab's free faces can set its gap. The melt's height is fixed by an assumed volume for each oxide, which the added thickness mostly repeats.", "note": "This is one small glass. Its step scatters from glass to glass by 0.6 to 1.2 V, depending on the layer, so only the mean of many is a prediction. A state's shares are as the DFT code divides it among the atoms, and another division would give other shares.", "zero_of_the_shifts": "The blank only adds HfO₂ to HfO₂, which should shift nothing, yet its vacuum step lies 0.26 ± 0.05 V from that of the stack with no layer, for an unknown cause. So the zero of these shifts is unsure by about that much, and those from the blank were mostly more negative than the measured ones.", "threshold_shift_of_all_cells_V": {"mean": -0.599, "standard_error": 0.063, "cells": 122, "mean_from_the_stack_with_no_layer": -0.347}, "r2SCAN": {"vacuum_step_hafnia_less_silica_eV": -0.925, "slab_gap_eV": 1.337, "highest_filled_state_shares": {"O": 0.95, "Si": 0.0, "Hf": 0.04, "Ce": 0.01, "Sr": 0.0}, "lowest_empty_state_shares": {"O": 0.04, "Si": 0.0, "Hf": 0.0, "Ce": 0.96, "Sr": 0.0}, "threshold_shift_V": 0.191, "largest_force_left_eV_per_angstrom": 0.084, "dopants": {"Ce": {"effective_coordination_number": 5.11, "oxygen_bond_angstrom": 2.246, "share_of_its_oxygens_on_Si": 0.4, "share_of_its_oxygens_on_Hf": 0.56}, "Sr": {"effective_coordination_number": 6.29, "oxygen_bond_angstrom": 2.619, "share_of_its_oxygens_on_Si": 0.21, "share_of_its_oxygens_on_Hf": 0.86}}, "Si_O_Si_bridges": 40, "oxygens_on_one_Si": 16, "O_O_bonds": 0}, "structure_from_the_learned_potentials": {"cell_angstrom": [10.5, 10.5, 30.0], "elements": "O O Si O O O O O O O Si O O O Si Si O O Si Si O O Si Si O O Si O Si Si O Si Si Si Si Si O Si Si O Si O Si O O O O O Si O O O O O O Si O O O O O O O Si O O Si O O O O O O Hf Hf Hf O O O Hf O O O O O Hf O O O Hf Hf Hf O O O Hf O O O O O Hf O O O O O O O Hf O O O O Hf O Hf O O Hf Hf O O O Hf O O O O O Hf O Hf Hf Hf Hf O Hf O O O Hf O Hf O O O O O O O Ce Ce O O Ce Sr Ce O O Ce O O Ce O Sr", "tags": "1010001011010010111101101000001110001111111110101111000010000010000101112211222121112211111212222121121221212212111112122111222222211112111222211111111111111111111111", "positions_angstrom": [[8.727, 9.046, 10.277], [10.096, 2.97, 6.354], [2.464, 0.394, 11.422], [10.276, 7.886, 8.477], [8.275, 9.634, 7.834], [0.673, 5.413, 7.595], [7.094, 0.142, 11.611], [6.567, 9.819, 5.689], [1.07, 6.397, 10.054], [1.667, 0.314, 12.787], [7.968, 6.648, 6.703], [6.247, 7.453, 15.748], [10.433, 0.871, 7.898], [6.603, 4.826, 8.695], [9.839, 8.142, 15.036], [10.237, 1.318, 6.344], [0.28, 3.93, 14.129], [9.546, 0.02, 12.409], [8.606, 10.491, 11.082], [1.854, 6.723, 11.412], [8.426, 7.992, 5.847], [2.96, 1.894, 11.149], [3.892, 4.734, 11.294], [3.906, 7.888, 8.253], [2.27, 8.267, 11.668], [9.047, 0.356, 5.719], [1.273, 0.52, 8.729], [5.052, 3.951, 6.873], [8.095, 9.594, 6.221], [8.754, 8.41, 8.785], [5.453, 4.465, 11.096], [3.893, 8.501, 11.345], [2.967, 2.66, 9.737], [2.573, 0.771, 6.189], [4.541, 2.48, 7.324], [5.128, 10.182, 6.354], [3.9, 10.141, 11.562], [0.254, 10.452, 13.47], [8.285, 10.07, 16.932], [0.285, 8.914, 13.974], [6.868, 4.572, 10.272], [7.991, 4.228, 14.289], [0.368, 4.536, 17.458], [2.946, 4.221, 10.086], [1.037, 5.912, 12.523], [2.347, 10.496, 7.625], [8.712, 1.11, 16.691], [4.578, 6.407, 8.104], [9.1, 2.846, 10.114], [9.837, 3.485, 11.408], [7.498, 3.081, 10.29], [9.189, 1.21, 10.152], [7.896, 7.128, 8.272], [5.435, 1.147, 7.036], [3.135, 2.264, 6.528], [9.962, 4.317, 7.316], [3.949, 6.997, 16.566], [4.354, 2.448, 8.93], [2.32, 7.533, 8.014], [6.473, 6.124, 6.346], [8.878, 5.3, 6.593], [1.109, 0.936, 5.509], [4.2, 8.365, 9.764], [0.96, 6.769, 8.489], [9.624, 3.639, 8.763], [4.681, 8.892, 7.239], [5.628, 5.337, 7.496], [1.687, 2.116, 8.962], [3.78, 10.468, 5.43], [7.855, 5.545, 11.103], [0.31, 7.716, 16.258], [1.51, 10.339, 10.166], [5.74, 5.618, 22.56], [6.995, 2.116, 24.141], [4.666, 7.215, 14.286], [7.183, 2.324, 20.53], [8.463, 5.62, 22.746], [5.741, 2.117, 22.559], [5.703, 0.367, 24.516], [2.048, 7.517, 17.088], [5.701, 7.373, 24.515], [7.246, 10.316, 20.499], [4.116, 0.089, 20.779], [7.065, 4.403, 20.306], [0.448, 3.869, 24.507], [9.579, 7.368, 23.034], [2.179, 0.901, 19.075], [9.547, 7.35, 20.784], [3.279, 3.764, 15.368], [3.684, 2.29, 19.863], [4.002, 4.691, 17.114], [6.997, 9.115, 24.141], [5.83, 4.375, 16.367], [3.215, 2.119, 22.755], [5.743, 9.114, 22.557], [9.578, 3.868, 23.033], [0.449, 0.368, 24.508], [4.266, 5.616, 18.863], [8.465, 9.118, 22.747], [8.63, 2.094, 19.288], [6.925, 7.33, 20.287], [4.327, 7.371, 23.045], [7.057, 1.725, 14.278], [8.144, 7.367, 24.564], [2.89, 3.869, 24.567], [7.942, 6.019, 18.144], [5.702, 3.871, 24.516], [4.377, 3.979, 20.963], [8.142, 3.868, 24.559], [1.74, 9.117, 24.141], [9.504, 3.95, 20.976], [0.448, 7.368, 24.508], [4.352, 7.387, 20.975], [3.638, 2.956, 17.991], [5.469, 5.678, 20.397], [2.926, 9.453, 17.167], [2.11, 4.748, 14.042], [0.491, 5.612, 22.551], [5.626, 5.556, 13.886], [1.741, 5.616, 24.14], [6.996, 5.618, 24.141], [1.914, 3.315, 20.274], [2.8, 6.568, 14.366], [8.732, 9.178, 15.628], [9.578, 0.369, 23.035], [3.213, 9.121, 22.755], [2.889, 0.369, 24.57], [3.213, 5.62, 22.754], [0.488, 2.116, 22.553], [8.144, 0.367, 24.562], [4.329, 0.369, 23.046], [9.936, 0.271, 20.888], [5.107, 8.824, 16.752], [8.934, 9.26, 20.204], [5.763, 8.976, 20.512], [4.329, 3.871, 23.044], [4.783, 8.999, 18.782], [2.916, 9.6, 19.286], [1.773, 5.38, 17.095], [0.49, 9.114, 22.553], [8.461, 2.118, 22.747], [1.742, 2.118, 24.139], [2.887, 7.369, 24.568], [8.728, 5.641, 19.95], [10.462, 5.126, 18.925], [3.457, 4.103, 12.711], [4.98, 8.09, 12.468], [9.597, 4.669, 16.456], [4.642, 9.313, 14.875], [0.618, 2.928, 17.445], [4.53, 1.627, 13.725], [0.156, 2.31, 19.886], [9.327, 5.125, 12.696], [3.453, 6.285, 11.317], [1.843, 7.914, 19.042], [5.838, 0.136, 13.353], [1.944, 5.771, 20.468], [5.583, 3.472, 14.206], [5.642, 1.992, 19.515], [6.679, 9.973, 17.025], [7.64, 5.807, 16.095], [9.085, 6.849, 14.409], [8.992, 9.439, 18.268], [9.246, 2.563, 15.303], [0.187, 0.999, 14.701], [2.32, 1.491, 16.409]]}, "structure_after_r2SCAN": {"cell_angstrom": [10.5, 10.5, 30.0], "elements": "O O Si O O O O O O O Si O O O Si Si O O Si Si O O Si Si O O Si O Si Si O Si Si Si Si Si O Si Si O Si O Si O O O O O Si O O O O O O Si O O O O O O O Si O O Si O O O O O O Hf Hf Hf O O O Hf O O O O O Hf O O O Hf Hf Hf O O O Hf O O O O O Hf O O O O O O O Hf O O O O Hf O Hf O O Hf Hf O O O Hf O O O O O Hf O Hf Hf Hf Hf O Hf O O O Hf O Hf O O O O O O O Ce Ce O O Ce Sr Ce O O Ce O O Ce O Sr", "tags": "1010001011010010111101101000001110001111111110101111000010000010000101112211222121112211111212222121121221212212111112122111222222211112111222211111111111111111111111", "positions_angstrom": [[8.713, 9.031, 10.282], [10.096, 2.97, 6.354], [2.436, 0.34, 11.424], [10.276, 7.886, 8.477], [8.275, 9.634, 7.834], [0.673, 5.413, 7.595], [7.033, 0.079, 11.612], [6.567, 9.819, 5.689], [1.06, 6.368, 10.047], [1.606, 0.253, 12.774], [7.968, 6.648, 6.703], [6.184, 7.336, 15.767], [10.433, 0.871, 7.898], [6.603, 4.826, 8.695], [9.777, 8.033, 15.02], [10.237, 1.318, 6.344], [0.201, 3.82, 14.119], [9.476, 0.018, 12.425], [8.552, 10.474, 11.081], [1.811, 6.657, 11.425], [8.426, 7.992, 5.847], [2.965, 1.828, 11.143], [3.87, 4.684, 11.311], [3.906, 7.888, 8.253], [2.225, 8.202, 11.692], [9.047, 0.356, 5.719], [1.273, 0.52, 8.729], [5.052, 3.951, 6.873], [8.095, 9.594, 6.221], [8.754, 8.41, 8.785], [5.425, 4.43, 11.078], [3.852, 8.432, 11.37], [2.969, 2.625, 9.746], [2.573, 0.771, 6.189], [4.541, 2.48, 7.324], [5.128, 10.182, 6.354], [3.857, 10.069, 11.6], [0.199, 10.374, 13.462], [8.217, 9.921, 16.962], [0.185, 8.821, 13.93], [6.844, 4.551, 10.268], [7.916, 4.106, 14.292], [0.267, 4.352, 17.474], [2.916, 4.181, 10.11], [0.992, 5.814, 12.515], [2.347, 10.496, 7.625], [8.67, 0.953, 16.715], [4.578, 6.407, 8.104], [9.078, 2.823, 10.094], [9.815, 3.434, 11.399], [7.477, 3.064, 10.269], [9.137, 1.184, 10.143], [7.896, 7.128, 8.272], [5.435, 1.147, 7.036], [3.135, 2.264, 6.528], [9.962, 4.317, 7.316], [3.895, 6.821, 16.558], [4.354, 2.448, 8.93], [2.32, 7.533, 8.014], [6.473, 6.124, 6.346], [8.878, 5.3, 6.593], [1.109, 0.936, 5.509], [4.18, 8.331, 9.786], [0.96, 6.769, 8.489], [9.624, 3.639, 8.763], [4.681, 8.892, 7.239], [5.628, 5.337, 7.496], [1.684, 2.106, 8.969], [3.78, 10.468, 5.43], [7.823, 5.511, 11.122], [0.257, 7.581, 16.215], [1.497, 10.309, 10.156], [5.626, 5.391, 22.582], [6.881, 1.889, 24.163], [4.585, 7.087, 14.325], [7.038, 2.103, 20.552], [8.349, 5.393, 22.768], [5.627, 1.889, 22.581], [5.589, 0.14, 24.538], [1.98, 7.34, 17.069], [5.587, 7.146, 24.538], [7.125, 10.092, 20.527], [3.998, -0.144, 20.802], [6.955, 4.186, 20.313], [0.334, 3.641, 24.53], [9.466, 7.141, 23.056], [2.079, 0.7, 19.076], [9.433, 7.126, 20.807], [3.2, 3.622, 15.349], [3.564, 2.084, 19.864], [3.909, 4.509, 17.121], [6.883, 8.888, 24.163], [5.743, 4.225, 16.344], [3.102, 1.892, 22.778], [5.63, 8.886, 22.58], [9.464, 3.641, 23.055], [0.335, 0.14, 24.53], [4.191, 5.414, 18.862], [8.351, 8.89, 22.77], [8.494, 1.882, 19.326], [6.803, 7.114, 20.309], [4.213, 7.144, 23.068], [7.026, 1.605, 14.31], [8.031, 7.139, 24.586], [2.776, 3.641, 24.59], [7.846, 5.819, 18.165], [5.588, 3.643, 24.538], [4.267, 3.762, 20.972], [8.028, 3.641, 24.582], [1.626, 8.89, 24.163], [9.4, 3.733, 20.992], [0.334, 7.141, 24.53], [4.227, 7.164, 20.994], [3.541, 2.777, 17.988], [5.361, 5.459, 20.428], [2.844, 9.272, 17.177], [2.042, 4.614, 14.031], [0.377, 5.385, 22.574], [5.567, 5.459, 13.881], [1.627, 5.389, 24.162], [6.883, 5.391, 24.163], [1.81, 3.105, 20.277], [2.713, 6.429, 14.392], [8.659, 9.042, 15.64], [9.464, 0.142, 23.057], [3.099, 8.894, 22.777], [2.775, 0.142, 24.592], [3.1, 5.393, 22.776], [0.374, 1.889, 22.576], [8.03, 0.14, 24.585], [4.215, 0.142, 23.069], [9.824, 0.037, 20.898], [5.032, 8.68, 16.786], [8.81, 9.039, 20.234], [5.646, 8.752, 20.543], [4.216, 3.644, 23.066], [4.686, 8.791, 18.799], [2.814, 9.391, 19.3], [1.672, 5.208, 17.118], [0.376, 8.886, 22.575], [8.347, 1.89, 22.769], [1.628, 1.891, 24.162], [2.774, 7.141, 24.591], [8.624, 5.419, 19.986], [10.347, 4.918, 18.941], [3.431, 4.018, 12.712], [4.925, 8.021, 12.512], [9.51, 4.504, 16.45], [4.568, 9.189, 14.904], [0.523, 2.752, 17.46], [4.496, 1.505, 13.768], [0.029, 2.09, 19.904], [9.267, 5.04, 12.721], [3.418, 6.231, 11.358], [1.762, 7.701, 19.02], [5.794, -0.01, 13.397], [1.836, 5.562, 20.481], [5.512, 3.359, 14.218], [5.518, 1.769, 19.52], [6.604, 9.835, 17.035], [7.572, 5.677, 16.119], [9.016, 6.741, 14.397], [8.902, 9.255, 18.289], [9.127, 2.404, 15.268], [0.144, 0.878, 14.73], [2.207, 1.308, 16.446]]}, "run_times": ["melt and quench of 2 cells with the learned potential PET-MAD, 64 runs (166 atoms): 2,033 to 5,588 s each on 4 vCPUs (AMD EPYC, Intel Xeon).", "r²SCAN relaxation, 128 runs (166 atoms): 487 to 14,001 s each on 16 vCPUs (AMD EPYC, Intel Xeon).", "HSE06 single point, 4 runs (166 atoms): 531 to 1,068 s each on 16 vCPUs (AMD EPYC, Intel Xeon)."]}